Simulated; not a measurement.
{"formula": "SbAsTeSe2", "space_group": "R3m", "property": "point defect", "of": {"defect": "Co on As's site"}, "method": {"name": "DD-RSH-CAM supercell at one k-point, with the atoms held where r²SCAN+rVV10 left them after a search in PBEsol, and corrected for its size", "program": "VASP 6.6.1, with our DFT code for the band gap and the permittivities, and pydefect 0.10.1 for the correction", "known_error": "Only four levels of V to Ni in semiconductors were checked, which were 0.5 eV from measured ones on average and up to 1.2."}, "notes": ["VASP then ran DD-RSH-CAM on two of the defect's structures and on the perfect cell, with the atoms held. Those are the states that were stable in r²SCAN or might become so, with any other spin that lay lowest in PBEsol but that neither of the two could hold, and the hybrid hasn't tested any other charge. The valence-band top is the perfect cell's highest level, moved by r²SCAN's step from its k-point to the true top, and the gap of 0.3 eV is DD-RSH-CAM's by our DFT code. These values leave out spin–orbit coupling, which narrows the ground state's gap by 0.13 eV. DD-RSH-CAM's share of exact exchange falls from 100% at short range to 3% at long range, which is the inverse of the crystal's electronic permittivity, and is half way between at 0.4 Å.", "Where Co has a partly filled d or f shell, its levels are less sure, since its structures and spins come from semilocal functionals, and a hybrid too can misplace such a shell.", "An electron that might trap itself beside it wasn't sought. Only the nearest neighbours are listed, so longer bonds may be left out.", "The remaining notes are on the crystal's structure and ground state.", "The ground state's two gaps alone don't show whether spin–orbit coupling has inverted the bands.", "Without spin–orbit coupling, a narrow gap in r²SCAN+rVV10 of a compound of Sb, Te, Hg or Tl can be too wide as well as too narrow.", "With spin–orbit coupling a gap in r²SCAN+rVV10 is usually too narrow, unless the bands are inverted, so it needn't be nearer the real one than the gap without."], "caution": "Some of these results are doubtful; see the notes after them.", "values": {"host_band_gap_eV": 0.33, "stable_charges": [0, -1], "further_charges_may_be_stable": true, "transition_levels": [{"charges": "0/-1", "above_valence_band_eV": null, "below_conduction_band_eV": null}]}, "structure": {"cell": {"a": 3.994, "c": 29.117}, "sites": [["Sb", "3a", 0, 0, 0], ["As", "3a", 0, 0, 0.2115], ["Te", "3a", 0, 0, 0.8235], ["Se", "3a", 0, 0, 0.3875], ["Se", "3a", 0, 0, 0.6035]], "relaxed_in": "r²SCAN+rVV10", "starting_structure": "a calculated one, made by putting other elements into a structure from the Materials Project or the Crystallography Open Database and relaxing it with the learned potential PET-OMat"}, "ground_state": {"method": "r²SCAN+rVV10", "program": "our DFT code", "energy_above_hull_meV_per_atom": 6, "magnetic_order": "none"}, "notes_on_the_results": {"notes": ["Those differ slightly, which adds to the error of any difference between the runs, and can by itself fail a check.", "Charges from +2 to −2 were calculated, in a supercell of 50 atoms whose images lie 10.6 Å apart. There, at one mean-value k-point, away from Γ, VASP relaxed 25 defect structures with PBEsol, and then, with r²SCAN+rVV10, the best at each charge that the defect held. A relaxation stops, often at its first step in the second functional, once it is predicted to gain under 4 meV more in the first or 8 meV in the second, and that gain is counted. One that runs out of steps may have up to 50 meV left. The size correction (after Kumagai and Oba) uses a static permittivity of 20 to over 200 by axis, from our DFT code's perturbation theory with r²SCAN. That functional gives this crystal a direct gap of only 0.30 eV, so the permittivity is a rough one, from a coarse k-mesh that avoids the points of high symmetry.", "As the Fermi level rises through the gap, the defect's charge goes from 0 to −1. (0/−1) isn't settled: at a charge of 0, a further hole may well be held like the one before it, but this method can't show by how much. It isn't known whether the defect can turn positive.", "Counting from the valence-band top, the study from r²SCAN+rVV10's energies, in HSE06's gap of 0.5 eV, has (0/−1) at 0.18 eV. That puts (0/−1) 0.30 eV below HSE06's conduction-band bottom.", "At a charge of −1, with three unpaired electrons and 95% of the atoms' spin on one Co, it has 3 Se at 2.65 Å and 3 Te at 2.74 to 2.79 Å, where As had 3 Te at 2.80 Å and 3 Se at 2.87 Å.", "These further numbers aren't settled. By DD-RSH-CAM's own states, at 0 and −1, (0/−1) lies 2.60 eV inside the valence band. A level so far inside a band says little of the defect, since one of its two states is then far from the lowest at its charge.", "In r²SCAN another spin lay about as low at a charge of −1. The hybrid may not have been run with that spin, so such a charge may be more stable than it seems here."]}, "run_times": {"this_property": ["Our DFT code, r²SCAN DFPT permittivity and Born charges with their ground state (5 atoms, 392 k-points, further k-points of its own for the field's response): 62 s on 16 vCPUs (AMD EPYC).", "Our DFT code, RPA@r²SCAN dielectric matrix at one q-point with its ground state (5 atoms, 4 k-points, 1,204 empty bands, 150 eV screening cutoff): 9 s on 16 vCPUs (Intel Xeon).", "Our DFT code, DD-RSH-CAM single point (5 atoms, 121 k-points): 44 s on 16 vCPUs (Intel Xeon).", "Our DFT code, DD-RSH-CAM's screened stand-in single point with band energies, 3 runs (5 atoms, 121 k-points): from 46 s (bands at 3 k-points) to 2.4 min (bands at 7 k-points) on 16 vCPUs, summing to 4.2 min.", "Our DFT code, r²SCAN single point, 2 runs (5 atoms): 6 s (100 k-points) and 8 s (392 k-points) on 4 vCPUs (AMD EPYC).", "Our DFT code, r²SCAN single point with band energies, 3 runs (5 atoms, 200 k-points): from 6 s (bands at 3 k-points) to 18 s (bands at 104 k-points) on 4 vCPUs (AMD EPYC), summing to 32 s.", "Our DFT code, HSE06 single point with band energies (5 atoms, 121 k-points, bands at 6 k-points): 71 s on 16 vCPUs (Intel Xeon).", "Our DFT code, r²SCAN single point with band energies (5 atoms, 169 k-points, bands at 4 k-points): 5 s on 4 vCPUs (AMD EPYC 9R45).", "Our DFT code, r²SCAN DFPT permittivity and Born charges with their ground state (5 atoms, 100 k-points): 3.9 min on 4 vCPUs (AMD EPYC 9R45).", "Our DFT code, r²SCAN DFPT Γ-point phonons with their ground state (5 atoms, 100 k-points): 17 min on 4 vCPUs (Intel Xeon Platinum 8375C).", "pydefect, finite-size charge corrections, 25 runs: 2 to 4 s each on 4 vCPUs, summing to 69 s.", "Its runs, timed or not, include those on the perfect crystal, and the semilocal search for the defect's structures."]}}